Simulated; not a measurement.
{"formula": "Ca3IrZn", "space_group": "P2_1/c", "property": "orbital make-up of the electronic states", "method": {"name": "r²SCAN, with Löwdin's projections of the states", "program": "our DFT code", "known_error": "In our tests on 61 crystals, our DFT code and VASP agreed within 0.05 eV on a centre and 1 point on a share nine times in ten, but another choice of orbitals often changes a share by 10 to 60% of itself, and typically moves a centre by 0.1 eV, or by 0.3 for an early metal's d and 0.7 for a metal's p."}, "notes": ["Our DFT code projects the states on free atoms' orbitals, made orthogonal by Löwdin's method, and our own script averages over energy, so counts and shares are approximate.", "A shell's centre is the mean energy of the middle 80% of its filled states, over all its element's atoms, and its marks are the means around their 10% and 90% points. Its count includes its share of the bonds, so a formally empty shell has one too.", "In our tests against measurement (in arXiv:1505.05245 and arXiv:2007.11150), r²SCAN put the d states of Zn and Cd 1.6 to 3.2 eV too high.", "Energies are from the Fermi level, and states are counted down to −12 eV, or −17 for Zn 3d. A shell may have gaps between its marks, so its centre is a mean and needn't be a level. Weight in a distant band can pull a mark far out, and the centre too.", "Densities of states are of both spins, and are converged to about 5%, except beside narrow peaks and in dips. Those at the Fermi level are averaged over about 0.1 eV, so beside a steep edge they take in its tail.", "The empty d shell of Ca is projected on for the shares, and not for the counts.", "The d shell of Ca is wide enough to take in part of the neighbours' states, so its weight at the Fermi level can be too high.", "These states are calculated without spin–orbit coupling, which would split Ir 5d."], "caution": "Some of these results are doubtful; see the notes after them.", "structure": {"cell": {"a": 6.774, "b": 7.729, "c": 10.005, "beta": 92.3}, "sites": [["Ca", "4e", 0.1663, 0.1379, 0.4139], ["Ca", "4e", 0.2044, 0.5417, 0.6085], ["Ca", "4e", 0.2844, 0.5156, 0.2259], ["Ir", "4e", 0.0566, 0.7297, 0.8548], ["Zn", "4e", 0.4085, 0.6944, 0.9316]], "relaxed_in": "r²SCAN", "starting_structure": "a calculated one from the Alexandria database"}, "values": {"filled_shells": {"Ir 5d": {"electrons_per_atom": 8.8, "centre_eV": -2.07, "lower_mark_eV": -2.6, "upper_mark_eV": -1.4}, "Zn 3d": {"electrons_per_atom": 10.0, "centre_eV": -7.32, "lower_mark_eV": -7.4, "upper_mark_eV": -7.2}}, "states_at_the_fermi_level_per_eV_per_atom": 0.65, "mean_states_per_eV_per_atom_in_ranges_from_the_fermi_level": {"−1.5 to 0 eV": 0.42, "−0.3 to 0 eV": 0.52, "0 to 0.3 eV": 0.62, "0 to 1.5 eV": 0.67}, "shares_at_the_fermi_level_percent": {"Ca 3d": 45, "Ir 5d": 9, "the rest": 46}, "states_at_the_fermi_level_per_eV_per_atom_of_its_element": {"Ca 3d": 0.49, "Ir 5d": 0.31, "Zn 3d": 0.008}}, "ground_state": {"method": "r²SCAN", "program": "our DFT code", "energy_above_hull_meV_per_atom": 46, "magnetic_order": "none"}, "notes_on_the_results": {"notes": ["Within 1.5 eV of the Fermi level the density of states, per eV and atom and averaged over about 0.1 eV, is highest (0.83) at +1.30 eV. Within 1.5 eV of the Fermi level it is lowest (0.35) at −0.35 eV.", "The rest of the states lies in shells that aren't named, such as most elements' outer s, or in no orbital, as between the atoms. At the Fermi level it is so large that the named shells are a poor description. Most metals' empty p shells aren't projected on, so their neighbours' counts and shares take in part of that weight."]}, "run_times": {"this_property": ["Our DFT code, r²SCAN single point with density of states, 2 runs (20 atoms, 120 k-points, 630-point k-mesh for the density of states): 74 to 84 s each on 16 vCPUs (AMD EPYC).", "Of these, the runs added for the analysis of the shells (methods run: r²SCAN) used 20 vCPU-minutes.", "Of these, the runs added for the analysis of the Fermi level (methods run: r²SCAN) used 22 vCPU-minutes.", "A calculation may also rest on runs that weren't added for it."]}}